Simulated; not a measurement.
{"formula": "Mg4Pt5Sn6", "space_group": "R3m", "property": "optical response and colour of a metal", "method": {"name": "r²SCAN", "program": "dft", "known_error": "In our tests on 21 metals, its reflectance near 633 nm missed the measured one by 4 percentage points in the median, but by 19 to 28 in copper, TiN and AuAl₂, and in an earlier test by 38 in VN."}, "notes": ["The spectrum is that of independent particles, without local fields or spin–orbit coupling. The free electrons' damping isn't calculated, but taken as 0.1 eV. The transitions between bands are smeared by 0.1 eV, and their lifetimes, which would smooth peaks and dips, are left out.", "A reflectance is a flat surface's at normal incidence, and the colour is that of its mirror reflection in daylight. They and ε are means over polarisations. The film is free-standing and has that mean ε, and the sunlight is AM1.5G. The sphere is far smaller than the wavelength, and a value for a range is a mean over photon energy. The dip is the lowest clear local minimum from 390 to 750 nm, and its place is only rough.", "The lowest plasmon is taken as the first energy at which ε₁ rises through zero with an ε₂ under 2, or under 5 if that zero is sharp. The strongest peak of energy loss can lie far higher. Over 8 eV ε₁ often grazes zero, so the plasmon can be many eV wide, and another zero could have counted. Its energy hasn't been tested against measurement."], "structure": {"cell": {"a": 4.471, "c": 54.915}, "sites": [["Mg", "3a", 0, 0, 0], ["Mg", "3a", 0, 0, 0.1974], ["Mg", "3a", 0, 0, 0.3984], ["Mg", "3a", 0, 0, 0.7978], ["Pt", "3a", 0, 0, 0.049], ["Pt", "3a", 0, 0, 0.2491], ["Pt", "3a", 0, 0, 0.448], ["Pt", "3a", 0, 0, 0.6491], ["Pt", "3a", 0, 0, 0.8473], ["Sn", "3a", 0, 0, 0.0986], ["Sn", "3a", 0, 0, 0.3015], ["Sn", "3a", 0, 0, 0.4976], ["Sn", "3a", 0, 0, 0.599], ["Sn", "3a", 0, 0, 0.699], ["Sn", "3a", 0, 0, 0.8963]], "relaxed_in": "r²SCAN", "starting_structure": "a calculated one from the Materials Project"}, "values": {"unscreened_plasma_energy_of_free_electrons_eV": 5.78, "least_unscreened_plasma_energy_over_polarisations_eV": 5.03, "polarisation_of_plasmon_and_onset": "across c", "lowest_plasmon_eV": 14.64, "interband_onset_eV": null, "reflectance_percent": {"450 nm": 34, "550 nm": 60, "633 nm": 72, "650 nm": 74}, "permittivity_at_633_nm": {"ε1": -9.9, "ε2": 7.0}, "dip_in_reflectance": {"wavelength_nm": 420, "reflectance_percent": 32}, "interband_ε2": {"0.5 eV": 82, "0.75 eV": 48, "1 eV": 25, "1.25 eV": 15, "1.5 eV": 10, "2 eV": 6.3, "3 eV": 7.3, "5 eV": 6.7}, "plasmonic_quality_−ε1/ε2_at_633_nm": 1.4, "colour_CIELAB": {"L*": 82, "a*": 2, "b*": 26, "C*": 26}, "sunlight_absorbed_by_an_opaque_piece_percent": 29, "daylight_through_a_10_nm_film_percent": 50, "width_of_hyperbolic_range_eV": 0.0, "absorption_of_a_small_sphere_in_water_um2_per_um3": {"400 to 700 nm": 31, "700 to 1350 nm": 3.3}, "mean_interband_ε2_from_800_to_2500_nm": 31}, "ground_state": {"method": "r²SCAN", "program": "dft", "energy_above_hull_meV_per_atom": 0, "magnetic_order": "none"}, "notes_on_the_results": {"notes": ["The free electrons' plasma energy is 5.78 eV (6.1 across c and 5.0 along c). The plasmon is given for light polarised across c, where the crystal conducts best. That polarisation's ε₁ first rises through zero at 2.73 eV, but with an ε₂ of 6.1 that is too damped to count as a plasmon. The lowest zero that is sharp, or has little loss, is the plasmon at 14.64 eV.", "Up to 8 eV, the mean ε₂ of the transitions between bands has a local peak of 9.9 at 3.7 eV. For light polarised across c, the ε₂ of the transitions between bands is already over 1 at 0.3 eV, the lowest energy that is looked at, so no onset is given. A clear window, in which it stays under 1 just above the plasmon, is looked for only where the plasmon lies under 5 eV.", "At 633 nm, depending on the polarisation, it reflects 73% across c and 70% along c, a contrast of 3 points.", "Between 0.5 and 5 eV, a small sphere of it in water absorbs with its most prominent peak at 2.48 eV, where its cross-section for each volume is 47 μm² per μm³ and ε is −2.8 + 5.3i. By 5 eV that cross-section has risen further, to 72. The sphere's plasmon needs ε₁ near −3.5 and a small ε₂.", "From 3.42 eV to 3.82 eV, ε₁ is negative for one polarisation and positive for another, and that is the widest of several such stretches. But to count as hyperbolic it has to be larger in size than ε₂ in both, and no such range is 0.05 eV wide. Within that stretch it comes nearest at 3.67 eV, where ε is 1.0 + 9.8i across c and −1.0 + 10i along c."]}, "run_times": {"this_property": ["r²SCAN single point with independent-particle optics (15 atoms, 200 k-points, 225 bands, k·p interpolation between the k-points): 3.8 min on 4 vCPUs (AMD EPYC)."]}}